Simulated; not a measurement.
{"formula": "Ba4InP4", "space_group": "P4_2/nmc", "property": "surface energy and work function", "of": {"face": "(1 0 0)", "termination": "Ba (out of BaP), with P (out of BaP) at 0.36 Å and Ba2InP2 at 2.51 Å beneath it as cut"}, "method": {"name": "r²SCAN+rVV10 on a slab", "program": "dft", "known_error": "In our r²SCAN tests, work functions were 0.2 eV too low on average and up to 0.7 (37 faces of 16 crystals), and five elements' mean surface energies within 21% of measurement; compounds' are untested."}, "notes": ["The surface stress is rough: in our test on one face of a metal, it went from 0.8 to 1.9 N/m with the mesh and the thickness.", "The cut isn't flat, but goes round some atoms.", "The cut breaks 12.6 Ba–P (3.29 Å) bonds per nm², for the two new faces together.", "The slab is bare and stoichiometric. A learned potential (PET-OMat) chose its cut and starting positions, from which r²SCAN+rVV10 relaxed it. A reconstruction may have been missed, and no other thickness was tried."], "structure": {"origin_choice": 2, "cell": {"a": 9.297, "c": 6.829}, "sites": [["Ba", "8g", 0.25, 0.0202, 0.5662], ["In", "2a", 0.75, 0.25, 0.75], ["P", "8g", 0.25, 0.5188, 0.0418]], "relaxed_in": "r²SCAN+rVV10", "starting_structure": "a guess, made by putting other elements into a known structure and scaling its cell", "slab": {"atoms": 36, "thickness_A": 18.6, "surface_cell": {"a": 6.83, "b": 9.3, "gamma": 90.0}}}, "values": {"surface_energy_J_per_m2": 0.7, "work_function_eV": 3.21, "tensile_surface_stress_averaged_over_directions_N_per_m": 0.3, "outer_atoms_move_out_from_slab_middle_A": {"Ba": -0.12}}, "ground_state": {"method": "r²SCAN+rVV10", "program": "dft", "energy_above_hull_meV_per_atom": 117, "magnetic_order": "none"}, "run_times": {"this_property": ["The learned potential PET-OMat, first guess at the structure, which DFT may not use (18 atoms): 11 s on 4 vCPUs (AMD EPYC).", "The learned potential PET-OMat, screening and relaxations of candidate slabs, 3 runs (at most 112 atoms): from 38 s (1 face) to 4.7 min (13 faces) on 16 vCPUs, summing to 6.9 min.", "r²SCAN+rVV10 relaxation in a fixed cell, 4 runs (cell with vacuum): from 32 s (36 atoms, 16 k-points, 6 steps) to 93 s (72 atoms, 8 k-points, 7 steps) on 16 vCPUs, summing to 4.3 min.", "r²SCAN+rVV10 single point, 8 runs: from 20 s (18 atoms, 400 k-points) to 99 s (72 atoms, 18 k-points, cell with vacuum) on 16 vCPUs, summing to 7.0 min.", "Together these used 4.9 vCPU-hours.", "These runs were for 4 cuts of its faces together."]}}